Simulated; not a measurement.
{"reaction": "[MoEt4]2 → 2 MoEt4", "what": "Splitting the dimer of tetraethylmolybdenum, in the gas", "ligands": {"Et": "ethyl"}, "about": "Each species is calculated as one uncharged molecule in vacuum, in its lowest form found, whatever its form in a real solid, liquid or vapour. Molecules are chosen to fill series, and some have never been made.", "series": ["Splitting the dimer of MEt4, in the gas", "Splitting the dimer of MoZ4, in the gas"], "method": {"program": "The DFT code, in Gaussian basis sets, with all electrons and scalar relativity (X2C).", "structures": "Shapes, conformers and spins were searched with the learned potential OrbMol-v2. The lowest few of each spin were then relaxed in PBE0-D3(BJ), which also gave the harmonic vibrations. That used x2c-TZVPPall on C and H, and the energies' basis on other atoms.", "energies": "Single points on those structures, each with a search for lower electronic states, in x2c-TZVPPall (quadruple zeta from K on) with added diffuse functions, and with no counterpoise correction. Open shells are unrestricted, and so is a singlet where that lowers it. Each species has the spin that is lowest in ωB97M-V, which is the main method. ωB97M(2) is a double hybrid. Its second-order term can fail badly for a partly filled d shell, above all in the first row.", "thermal_terms": "An ideal gas at 1 bar, of rigid rotors with PBE0-D3(BJ)'s unscaled harmonic vibrations. The entropy of modes under about 100 cm⁻¹ is damped by Grimme's formula. Only one conformer counts, so entropies and free energies of floppy molecules are rough. All the methods share these terms, and the spin–orbit shift.", "charges_and_bond_orders": "Intrinsic charges and spin populations come from the DFT code's own form of intrinsic atomic orbitals, and bond orders are Wiberg–Mayer indices in similar orbitals.", "spin_orbit_coupling": "Its shift is that of self-consistent two-component PBE0, in a triple-zeta basis with spin–orbit core potentials on heavy atoms. A light degenerate radical has its first-order lowering instead, and a free F, Cl or Br atom has its hydride's shift plus that lowering (an atom's from the DFT code's built-in PBE atom)."}, "check_against_measurements": "This reaction counts as unchecked, as the check had too few cases like it. On 20 measured enthalpies of splitting dimers (halides of Li, Na, K, Al, Ga, In, Sn and Fe, and Al2Me6), ωB97M-V is off by a mean of 5 kJ/mol (3.1%), and passes the marks that were set beforehand.", "check_of_the_search": "Of 139 random reactions that were searched again, with 2.5 times the effort and other random starts, 0 of 263 species and 2 of 32 saddles came out over 4 kJ/mol lower. The largest fall in a barrier was 41 kJ/mol (13%). The reaction enthalpies moved by a mean of 0.1 kJ/mol (0.04%). That leaves out 1 whose repeat hadn't ended.", "doubts": ["Some of these results are doubtful; see the notes after them."], "products_less_reactants": {"enthalpy_at_298_K_kJ_per_mol": {"ωB97M-V": 20.9, "PBE0-D3(BJ)": 25.2, "r²SCAN-D4": 16.5, "ωB97M(2)": 19.7}, "agreement": "The 4 values agree on its sign. They span 9 kJ/mol, or 42% of ωB97M-V's.", "its_parts_kJ_per_mol": {"ωB97M-V electronic energy": 26.8, "spin–orbit shift": 0.0, "PBE0-D3(BJ) zero-point energy": -3.4, "heating to 298 K": -2.5}, "PBE0-D3(BJ)_entropy_at_298_K_J_per_mol_K": 187, "ωB97M-V_Gibbs_energy_at_1_bar_kJ_per_mol": {"298 K": -35, "500 K": -76, "700 K": -116}, "D3(BJ)_dispersion's_part_of_PBE0's_value_kJ_per_mol": 36.9}, "ceilings_on_the_rate": {"method": "A rough ceiling, as no path was searched: the equilibrium constant, times the rate at which the two products would rejoin if every collision of hard spheres 5 Å across did so, and at most kT/h. A barrier to rejoining, a change of spin or the need to line up makes the real rate lower, perhaps by powers of ten. It's the forward rate alone, in the high-pressure limit, so a small molecule at a reactor's pressure can be far slower, and a surface far faster. The rates aren't checked against measurements, and an error of 10 kJ/mol changes one 8-fold at 300 °C. The methods share their entropies, whose error can be tenfold too, and isn't in the spread.", "200 °C": "In every method it's at the cap that kT/h sets, 10^13.0 per s, so the energies don't limit it.", "300 °C": "In every method it's at the cap that kT/h sets, 10^13.1 per s, so the energies don't limit it.", "400 °C": "In every method it's at the cap that kT/h sets, 10^13.1 per s, so the energies don't limit it."}, "species": [{"species": "[MoEt4]2", "name": "tetraethylmolybdenum dimer", "formula": "C16H40Mo2", "spin": "singlet", "⟨S²⟩_in_ωB97M-V": 2.04, "spins_tried": ["singlet", "quintet"], "electronic_energies_of_other_low_spins_over_this_one_kJ_per_mol": {"quintet": {"ωB97M-V": 0.2, "PBE0-D3(BJ)": 0.2, "r²SCAN-D4": 0.2, "ωB97M(2)": 0.2}}, "starts_relaxed": {"by the learned potential": 86, "by DFT, until clearly higher": 5}, "in_PBE0-D3(BJ)": {"bonds_to_the_centre": [{"ligand": "Et", "count": 8, "distances_Å": {"Mo–C": 2.097}, "bond_order": 0.9, "relaxed_force_constant_N_per_m": 210, "ligand's_intrinsic_charge_e": -0.27}], "angles_degrees": {"C–Mo–C": [107, 108, 109, 115]}, "distance_between_the_centres_Å": 4.711, "bond_order_between_the_centres": 0.0, "centre's_charge_e": {"intrinsic": 1.09, "Bader": 1.54}, "centre's_intrinsic_spin_population": -2.11, "dipole_moment_D": 0.04, "highest_filled_level_eV": -5.55, "orbital_gap_eV": 4.57, "zero_point_energy_kJ_per_mol": 1339.3, "entropy_at_298_K_J_per_mol_K": 881, "strongest_harmonic_infrared_bands_[cm⁻¹,km/mol]": [[586, 100], [1184, 103], [3024, 331], [3083, 173], [3104, 221]], "atoms_Å": "Mo 0.000 0.000 0.000; C -0.842 -1.185 -2.691; C -0.927 0.099 -1.879; H -1.372 -2.005 -2.200; H 0.193 -1.506 -2.835; H -1.284 -1.072 -3.686; H -1.972 0.409 -1.751; H -0.418 0.925 -2.399; C -0.740 -2.880 0.745; C -0.774 -1.460 1.289; H -1.063 -3.614 1.491; H -1.402 -2.994 -0.117; H 0.264 -3.170 0.426; H -0.152 -1.373 2.194; H -1.792 -1.179 1.586; C 2.760 0.612 -1.122; C 2.030 -0.434 -0.290; H 2.730 1.595 -0.647; H 3.816 0.360 -1.269; H 2.317 0.717 -2.116; H 2.493 -0.538 0.701; H 2.081 -1.423 -0.769; C 0.512 1.925 2.290; C -0.166 1.873 0.926; H 0.054 1.222 2.991; H 0.446 2.918 2.745; H 1.574 1.674 2.224; H 0.278 2.608 0.239; H -1.230 2.129 1.012; Mo -4.603 0.774 0.637; C -4.087 -0.430 3.404; C -3.733 0.775 2.544; H -5.165 -0.508 3.567; H -3.759 -1.365 2.941; H -3.619 -0.382 4.393; H -4.046 1.711 3.029; H -2.645 0.848 2.405; C -4.052 3.727 0.291; C -3.868 2.409 -0.449; H -3.720 4.584 -0.305; H -3.479 3.746 1.222; H -5.099 3.906 0.548; H -4.405 2.416 -1.409; H -2.810 2.240 -0.685; C -7.422 -0.216 1.300; C -6.685 0.999 0.754; H -7.256 -1.098 0.677; H -8.504 -0.055 1.347; H -7.095 -0.467 2.312; H -7.021 1.230 -0.268; H -6.891 1.892 1.361; C -4.761 -1.065 -1.773; C -4.187 -1.020 -0.364; H -4.327 -0.289 -2.407; H -4.569 -2.024 -2.267; H -5.845 -0.918 -1.774; H -4.609 -1.822 0.261; H -3.101 -1.175 -0.381"}}, {"species": "MoEt4", "name": "tetraethylmolybdenum", "formula": "C8H20Mo", "spin": "triplet", "⟨S²⟩_in_ωB97M-V": 2.02, "spins_tried": ["singlet", "triplet"], "electronic_energies_of_other_low_spins_over_this_one_kJ_per_mol": {"broken-symmetry singlet (a mixture of spins, with ⟨S²⟩ = 1.00 in ωB97M-V)": {"ωB97M-V": 38.3, "PBE0-D3(BJ)": 42.9, "r²SCAN-D4": 49.4, "ωB97M(2)": 37.7}}, "starts_relaxed": {"by the learned potential": 42, "by DFT, until clearly higher": 4}, "in_PBE0-D3(BJ)": {"bonds_to_the_centre": [{"ligand": "Et", "count": 4, "distances_Å": {"Mo–C": 2.095}, "bond_order": 0.9, "relaxed_force_constant_N_per_m": 214, "ligand's_intrinsic_charge_e": -0.28}], "angles_degrees": {"C–Mo–C": [109, 110]}, "centre's_charge_e": {"intrinsic": 1.1, "Bader": 1.54}, "centre's_intrinsic_spin_population": 2.11, "dipole_moment_D": 0.0, "highest_filled_level_eV": -5.53, "orbital_gap_eV": 4.62, "zero_point_energy_kJ_per_mol": 667.9, "entropy_at_298_K_J_per_mol_K": 534, "strongest_harmonic_infrared_bands_[cm⁻¹,km/mol]": [[503, 101], [565, 74], [3022, 167], [3082, 94], [3101, 104]], "atoms_Å": "Mo 0.000 0.000 0.000; C -2.851 0.441 0.938; C -1.962 0.680 -0.276; H -2.925 -0.624 1.177; H -2.466 0.948 1.826; H -3.872 0.804 0.781; H -1.916 1.749 -0.525; H -2.362 0.166 -1.162; C 2.385 0.773 1.697; C 0.914 1.121 1.515; H 2.854 1.356 2.495; H 2.521 -0.282 1.952; H 2.958 0.963 0.785; H 0.791 2.183 1.256; H 0.352 0.955 2.445; C 1.251 1.686 -2.188; C 1.081 0.227 -1.782; H 1.792 2.254 -1.427; H 1.810 1.793 -3.123; H 0.286 2.177 -2.337; H 0.560 -0.341 -2.566; H 2.058 -0.256 -1.638; C -0.797 -2.889 -0.450; C -0.039 -2.022 0.548; H -0.804 -3.945 -0.160; H -1.841 -2.577 -0.540; H -0.354 -2.836 -1.447; H 1.001 -2.362 0.653; H -0.494 -2.085 1.547"}}], "notes_on_the_results": {"doubts": ["In ωB97M-V, [MoEt4]2 is a mixture of spins (⟨S²⟩ is 2.04, against 0.00 for a pure singlet), and its energy isn't corrected for that.", "In ωB97M-V the quintet of [MoEt4]2 is only 0 kJ/mol higher, which is too little to be sure of its spin."], "remarks": ["The lowest dimer found is a loose pair, with no bonded bridge."]}, "run_times": ["search over shapes, conformers and spins, with the learned potential OrbMol-v2, 2 runs (29 to 58 atoms): 234 to 1,913 s each on 4 vCPUs (AMD EPYC).", "PBE0-D3(BJ) relaxations and vibrations, in the DFT code (58 atoms): 413 s on one H200.", "single points in four functionals, with PBE0's charges and bond orders, in the DFT code, 2 runs (58 atoms): 594 to 1,821 s each on 32 vCPUs (AMD EPYC).", "PBE0-D3(BJ) relaxations and vibrations, in the DFT code (29 atoms): 981 s on 16 vCPUs (AMD EPYC).", "single points in four functionals, with PBE0's charges and bond orders, in the DFT code, 2 runs (29 atoms): 211 to 349 s each on 16 vCPUs (AMD EPYC).", "PBE0 single points without and with spin–orbit coupling, in the DFT code (58 atoms): 1,486 s on 16 vCPUs (AMD EPYC).", "PBE0 single points without and with spin–orbit coupling, in the DFT code (29 atoms): 147 s on 8 vCPUs (AMD EPYC)."]}